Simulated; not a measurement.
{"formula": "AgBiMo2O8", "space_group": "I-4m2", "property": "Seebeck coefficient against doping and temperature", "of": {"carriers": "electrons"}, "method": {"name": "Boltzmann equation at a constant relaxation time, on HSE06's bands with spin–orbit coupling, as our own script fitted them to its levels and r²SCAN's", "program": "The DFT code and BoltzTraP2 26.3.1", "known_error": "In our only tests with gaps over 1 eV in r²SCAN, on three oxides and TiCoSb, whose gaps reach 2.2 eV, it fell short of all 14 measured coefficients, typically by a third."}, "notes": ["BoltzTraP2 interpolated the bands from 106 k-points that symmetry leaves distinct, and misses further points near the edges by about 1 meV.", "Each mass is that of one parabolic band with as many electrons and the same conductivity or Seebeck coefficient.", "The values without an axis are for grains of all orientations side by side.", "While one sign of carrier conducts, the coefficient depends on how the relaxation time changes with energy, and not on its length. The second set of values has scattering in proportion to the density of states, which in doped crystals missed measurements by more, nearly always falling short, and sometimes had the wrong sign.", "The highest power factor is sought among the dopings of 10¹⁷ to 10²¹ per cm³ that give the coefficient the carriers' own sign, and leave the Fermi level within 0.5 eV of the gap.", "Doping only moves the Fermi level in the static crystal's bands, which is crude at 10²¹ per cm³. Phonon drag and polarons are left out, and whether the crystal can be so doped or so heated isn't calculated.", "The remaining notes are on the crystal's structure and ground state.", "r²SCAN puts Cu's and Ag's filled d levels too high, so such a compound's gap is typically 0.8 to 1.5 eV too narrow, and can close.", "With spin–orbit coupling a gap in r²SCAN is usually too narrow, so it needn't be nearer the real one than the gap without."], "structure": {"cell": {"a": 7.449, "c": 6.644}, "sites": [["Ag", "2a", 0, 0, 0], ["Bi", "2c", 0, 0.5, 0.25], ["Mo", "2b", 0, 0, 0.5], ["Mo", "2d", 0, 0.5, 0.75], ["O", "8i", 0.1946, 0, 0.6519], ["O", "8i", 0.3165, 0, 0.0795]], "relaxed_in": "r²SCAN", "starting_structure": "a calculated one from the Alexandria database"}, "values": {"net_doping_per_cm3": [1e+18, 1e+19, 1e+20, 1e+21], "seebeck_coefficient_microvolt_per_K": {"300 K": [-609, -412, -225, -84], "600 K": [-709, -511, -315, -134], "900 K": [-751, -553, -355, -162]}, "seebeck_coefficient_with_scattering_by_density_of_states_microvolt_per_K": {"300 K": [-533, -337, -155, -50], "600 K": [-645, -447, -255, -103], "900 K": [-709, -511, -316, -142]}, "seebeck_coefficient_by_axis_microvolt_per_K": {"a": {"300 K": [-613, -416, -229, -78], "600 K": [-705, -507, -310, -124], "900 K": [-743, -544, -346, -151]}, "c": {"300 K": [-604, -407, -220, -91], "600 K": [-714, -516, -321, -145], "900 K": [-761, -562, -365, -173]}}, "conductivity_over_relaxation_time_1e18_per_ohm_m_s": {"300 K": [0.02, 0.2, 1.9, 17], "600 K": [0.017, 0.17, 1.7, 15], "900 K": [0.015, 0.15, 1.5, 14]}, "conductivity_over_relaxation_time_by_axis_1e18_per_ohm_m_s": {"a": {"300 K": [0.016, 0.16, 1.6, 14], "600 K": [0.014, 0.14, 1.4, 12], "900 K": [0.012, 0.12, 1.2, 11]}, "c": {"300 K": [0.027, 0.27, 2.6, 22], "600 K": [0.023, 0.23, 2.3, 21], "900 K": [0.022, 0.22, 2.1, 20]}}, "fermi_level_above_the_conduction_band_bottom_eV": {"300 K": [-0.12, -0.05, 0.01, 0.13], "600 K": [-0.29, -0.18, -0.05, 0.11], "900 K": [-0.5, -0.32, -0.14, 0.08]}, "conductivity_mass_in_electron_masses": {"300 K": [1.4, 1.4, 1.5, 1.7], "600 K": [1.6, 1.6, 1.7, 1.8], "900 K": [1.8, 1.8, 1.8, 2.0]}, "seebeck_mass_in_electron_masses": {"300 K": [2.5, 2.5, 2.6, 2.9], "600 K": [2.6, 2.7, 2.7, 2.6], "900 K": [2.5, 2.5, 2.4, 2.3]}, "highest_power_factor_over_relaxation_time_1e10_W_per_m_K2_s": {"300 K": 13, "600 K": 29, "900 K": 37}, "doping_at_that_power_factor_per_cm3": {"300 K": 5e+20, "600 K": 7e+20, "900 K": 8e+20}, "seebeck_coefficient_at_that_power_factor_microvolt_per_K": {"300 K": -118, "600 K": -162, "900 K": -178}, "gap_of_these_bands_eV": 2.94}, "ground_state": {"method": "r²SCAN", "program": "dft", "energy_above_hull_meV_per_atom": 61, "magnetic_order": "none"}, "notes_on_the_results": {"notes": ["The bands are r²SCAN's, corrected by a fit to HSE06's own levels at 36 k-points. Near the edges the fit misses a point that is left out of it by about 2 meV, on average.", "The bands have a gap of 2.94 eV, against a gap of 1.88 eV in r²SCAN with spin–orbit coupling.", "Within 0.3 eV of their bottom, the conduction bands have minima at a point near k = (0.01, 0, 0.54) (2 valleys). Here k is in the reciprocal axes of the conventional cell. Valleys with a barrier of under 15 meV between them count as one.", "The remaining notes are on the crystal's structure and ground state.", "The crystal lies 61 meV per atom above another structure of this formula, one from OQMD in space group I-4."]}, "run_times": {"this_property": ["r²SCAN+SOC single point with band energies, 2 runs (12 atoms, 45 k-points): 10 s (bands at 30 k-points) and 51 s (bands at 106 k-points) on 16 vCPUs (Intel Xeon).", "r²SCAN+SOC single point with band energies, 4 runs (12 atoms, 45 k-points): from 13 s (bands at 3 k-points) to 28 s (bands at 6 k-points) on 4 vCPUs (Intel Xeon), summing to 76 s.", "Gaussian-process model of a hybrid's correction to the bands, 3 runs: 1 s each on 4 vCPUs (AMD EPYC), summing to 3 s.", "HSE06+SOC single point with band energies, 2 runs (12 atoms, 3×3×3 k-mesh, light settings): 2.1 min (bands at 12 k-points) and 3.6 min (bands at 18 k-points) on 16 vCPUs (Intel Xeon).", "BoltzTraP2, band interpolation and Boltzmann transport (12 atoms, 14 bands, 106 irreducible k-points): 6 s on 4 vCPUs (AMD EPYC).", "BoltzTraP2, band interpolation and search for valleys (12 atoms, 14 bands, 106 irreducible k-points): 2 s on 4 vCPUs (AMD EPYC).", "Together these used 1.9 vCPU-hours."]}}